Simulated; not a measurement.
{"formula": "Rb2Np3O8(TeO3)2", "space_group": "P-1", "property": "relaxed structure and formation energy", "method": {"name": "r²SCAN", "program": "dft", "known_error": "On compounds of Pa to Cm in our tests, with or without rVV10, it missed over 50 measured formation enthalpies by 0.07 to 0.08 eV per atom and 147 volumes by 2.2% on average."}, "notes": ["A learned potential took the relaxation's first steps, and DFT finished it. No distortion of lower symmetry was looked for, except any that an order of spins or orbitals brings, so the crystal may be unstable against one.", "The values with spin–orbit coupling rest on a further run, with no atom moved and the spins started along c. All the others leave it out. With Pa to Cm we haven't tested the coupling's effect on the formation energy against measurement, and it can differ much between functionals and between programs.", "The hull is built from a list of measured and predicted phases of these elements, in the same method. Most of those were relaxed by a learned potential and then loosely by DFT, which in a few left the potential's cell as it was.", "In our tests the cohesive energies of Th to Cm missed by up to 1 eV per atom.", "A label such as Np1 counts that element's sites, in the structure's order.", "The formation energy is relative to bcc Rb, α-Np, trigonal Te and O₂ molecules.", "Our list of phases has no other structure of this formula, so none was compared.", "A partly filled 5f shell has several states in r²SCAN, and a calculation can end in one that is up to 0.1 eV per atom above the lowest, with another gap and another ranking of the magnetic orders.", "The moments on neptunium are the spins alone, without the orbital moment, which opposes the spin and is usually as large or larger. The real moments on neptunium, and their order, may be quite different, or they may vanish.", "Neptunium has no stable isotope, so this crystal is radioactive.", "Its gap is called direct or indirect in the zone of the magnetic cell, which is twice as large as the crystal's primitive cell and folds its bands. r²SCAN puts the filled 5f levels of neptunium too high and the empty ones too low, so the real gap may be much wider than r²SCAN's, as it was by 1.5 to 2 eV in our tests of three dioxides.", "With spin–orbit coupling a gap in r²SCAN is usually too narrow, so it needn't be nearer the real one than the gap without.", "r²SCAN can choose the wrong magnetic order, or give one to a crystal that really has none."], "caution": "Some of these results are doubtful; see the notes after them.", "values": {"formation_energy_eV_per_atom": -2.411, "energy_above_hull_meV_per_atom": 0, "cohesive_energy_eV_per_atom": 5.22, "band_gap_eV": 1.13, "gap_is_direct": true, "least_direct_gap_eV": 1.13, "density_g_per_cm3": 6.02, "volume_Å3_per_atom": 17.87, "magnetic_order": "antiferromagnetic", "kind_of_order_is_decided_in_this_method": true, "net_moment_μB_per_formula_unit": 0.0, "formation_energy_with_spin_orbit_eV_per_atom": -2.426, "band_gap_with_spin_orbit_eV": 0.83, "dimensions_of_bonding": 3, "is_polar": false, "nearest_neighbours_Å": {"Np–O": 1.78, "Te–O": 1.87, "Rb–O": 2.88}, "neighbours": {"Rb": "7 O at 2.88 to 3.21 Å [1 more O at 3.46 Å]", "Np1": "6 O (2 at 1.80, 2 at 2.20 and 2 at 2.31 Å, the nearest two 180° apart) [NpO₆ octahedron, uneven bonds, angles 73 to 107°]", "Np2": "7 O (2 at 1.78 to 1.80 and 5 at 2.23 to 2.52 Å, the nearest two 176° apart) [distorted NpO₇ pentagonal bipyramid]", "Te": "3 O (1 at 1.87 and 2 at 1.88 Å) [TeO₃ trigonal pyramid]", "O1": "1 Te at 1.88 Å and 2 Np at 2.31 and 2.52 Å", "O2 and O7": "1 Np at 1.80 Å and 2 Rb at 2.88 to 3.08 Å", "O3": "1 Te at 1.88 Å, 1 Np at 2.41 Å and 1 Rb at 2.91 Å", "O4": "3 Np (1 at 2.20, 1 at 2.23 and 1 at 2.38 Å) and 1 Rb at 3.21 Å", "O5": "1 Te at 1.87 Å and 1 Np at 2.26 Å", "O6": "1 Np at 1.78 Å and 1 Rb at 2.89 Å"}, "shortest_distances_of_other_pairs_Å": {"Np–Np": 3.77}, "lowest_mixture_of_other_formulas": [{"formula": "Rb2Np2O7", "space_group": "Imma", "share_of_atoms": 0.524, "formation_energy_eV_per_atom": -2.879, "structure_is_by_analogy": true}, {"formula": "NpTeO5", "space_group": "Pbcm", "share_of_atoms": 0.333, "formation_energy_eV_per_atom": -2.197, "structure_is_by_analogy": true}, {"formula": "TeO2", "space_group": "P4_32_12", "share_of_atoms": 0.143, "formation_energy_eV_per_atom": -1.056, "structure_is_from": "the Materials Project"}], "energy_above_that_mixture_meV_per_atom": -20}, "structure": {"cell": {"a": 6.953, "b": 7.148, "c": 8.223, "alpha": 106.38, "beta": 100.58, "gamma": 99.42}, "sites": [["Rb", "2i", 0.2921, 0.6153, 0.1715], ["Np", "1a", 0, 0, 0], ["Np", "2i", 0.4021, 0.8263, 0.7679], ["Te", "2i", 0.1513, 0.3169, 0.4772], ["O", "2i", 0.03, 0.7794, 0.7443], ["O", "2i", 0.0396, 0.2077, 0.9173], ["O", "2i", 0.1947, 0.5899, 0.4958], ["O", "2i", 0.3189, 0.9921, 0.031], ["O", "2i", 0.3668, 0.2645, 0.3794], ["O", "2i", 0.3855, 0.0294, 0.6844], ["O", "2i", 0.4031, 0.6126, 0.8429]], "relaxed_in": "r²SCAN", "before_relaxation": {"source": "a guess, made by putting other elements into another crystal's structure, and relaxing or resizing it with learned potentials", "space_group": "P-1", "cell": {"a": 6.964, "b": 7.33, "c": 8.346, "alpha": 108.5, "beta": 100.99, "gamma": 98.12}, "sites": [["Rb", "2i", 0.2971, 0.6169, 0.1711], ["Np", "1a", 0, 0, 0], ["Np", "2i", 0.4047, 0.828, 0.7683], ["Te", "2i", 0.1563, 0.3251, 0.4801], ["O", "2i", 0.0305, 0.7942, 0.7384], ["O", "2i", 0.0339, 0.2125, 0.9325], ["O", "2i", 0.1883, 0.5891, 0.4926], ["O", "2i", 0.318, 0.9971, 0.0279], ["O", "2i", 0.3708, 0.2715, 0.3808], ["O", "2i", 0.391, 0.0263, 0.6863], ["O", "2i", 0.4019, 0.6182, 0.8409]]}}, "notes_on_the_results": {"notes": ["Through its 6 O, Np1 shares edges with 2 Np, and corners with 2 Np (Np–O–Np 133°) and 2 Te. Through its 7 O, Np2 shares edges with 2 Np, and corners with 1 Np and 3 Te. Through its 3 O, Te shares corners with 4 Np. That count leaves out Rb.", "Its band edges weren't searched for again with spin–orbit coupling, so its gap with that may be too wide."]}, "run_times": {"relaxation_and_ground_state": ["The learned potential PET-OMat, first guess at the structure, which DFT may not use (21 atoms): 15 s on 4 vCPUs (AMD EPYC).", "r²SCAN single point, 47 runs: from 36 s (21 atoms, 60 k-points, light settings) to 6.7 min (42 atoms, 32 k-points, spin-polarised, light settings) on 16 vCPUs, summing to 1.9 h.", "r²SCAN relaxation (21 atoms, 60 k-points, spin-polarised, 16 steps): 12 min on 16 vCPUs (Intel Xeon).", "r²SCAN single point with band energies, 3 runs (42 atoms, spin-polarised): from 54 s (8 k-points, bands at 11 k-points) to 4.3 min (60 k-points, bands at 65 k-points) on 16 vCPUs (Intel Xeon), summing to 9.3 min.", "r²SCAN+SOC single point with band energies (42 atoms, 8 k-points, bands at 11 k-points): 31 min on 16 vCPUs (Intel Xeon).", "Together these used 44 vCPU-hours."]}}